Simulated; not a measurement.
{"formula": "CeSi", "space_group": "Pnma", "property": "relaxed structure and ground state", "method": {"name": "PBEsol", "program": "dft", "in_general": "The crystal is relaxed with density functional theory in a plane-wave PAW code, using PBEsol, a GGA functional, with spin. DFT starts from a learned potential's guess (PET-MAD or PET-OMat) where that lies near the starting structure, and from the starting structure too where the guess goes far. A few collinear magnetic orders are tried wherever a moment survives, and the relaxation keeps the starting symmetry unless such an order lowers it. All this is at 0 K, for perfectly ordered crystals, without zero-point energy, spin–orbit coupling, a Hubbard U or long-range dispersion forces."}, "notes": ["Ce's 4f electrons are in the valence. Functionals often place such levels poorly, and we haven't tested PBEsol on them."], "caution": "Some of these results are doubtful; see the notes after them.", "structure": {"cell": {"a": 8.111, "b": 3.837, "c": 5.733}, "sites": [["Ce", "4c", 0.1829, 0.25, 0.1162], ["Si", "4c", 0.0342, 0.25, 0.6242]], "relaxed_in": "PBEsol", "starting_structure": "a measured one from the Crystallography Open Database", "before_relaxation": {"space_group": "Pnma", "cell": {"a": 8.3, "b": 3.955, "c": 5.952}, "sites": [["Ce", "4c", 0.1794, 0.25, 0.113], ["Si", "4c", 0.0336, 0.25, 0.6205]]}}, "values": {"volume_Å3_per_atom": 22.3, "density_g_per_cm3": 6.26, "formation_energy_eV_per_atom": -0.633, "band_gap_eV": 0.0, "magnetic_order": "ferromagnetic", "net_spin_moment_μB_per_formula_unit": 0.54, "largest_atomic_spin_moment_μB": 0.44}, "measured": ["Measured at an unlisted temperature: a = 8.300 Å, b = 3.955 Å and c = 5.952 Å (Schobinger-Papamantellos and Buschow, Journal of Magnetism and Magnetic Materials 130, 242, 1994; COD 1528027). The relaxed volume is 8.7% smaller. In the measured cell, the relaxed fractional coordinates put every atom within 0.04 Å of its measured place."], "notes_on_the_results": {"notes": ["Relaxed CeSi: space group Pnma, 8 atoms in the primitive cell, 22.30 Å³ per atom, 6.26 g/cm³", "Neighbours: Ce has 7 Si at 2.99 to 3.16 Å and 8 Ce (4 at 3.62, 2 at 3.78 and 2 at 3.84 Å). Si has 2 Si at 2.45 Å (103° apart) and 7 Ce at 2.99 to 3.16 Å.", "Formation energy: −0.633 eV per atom, from fcc Ce (space group Fm-3m) and Si (space group Fd-3m).", "Magnetism: undecided, since the lowest states are too close to rank with confidence. One has opposed spins and no net moment, and the results here are for another, which is ferromagnetic, with a net moment of 0.54 μB per formula unit (μ₀M = 0.142 T). The moments within atomic spheres, whose radii are about 0.4 of each atom's shortest bond and so grow with it, are Ce 0.44 μB. DFT often gives a metal weak moments that the real one lacks, so these may not be real.", "This is the lowest state found from 14 collinear starts. On the structure relaxed from parallel spins, rougher runs with fewer k-points give the states these energies in meV per Ce, by the share of Ce–Ce pairs that are opposed: parallel, 0; half at 3.62 Å and none at 3.78 Å (0.3 μB on Ce), +2.5; half at 3.62 Å and half at 3.78 Å (0.2 μB on Ce), +2.9; no moments, +3.5. With the full k-points, and relaxed only where that promised a gain, the best other state lies 2.0 meV per Ce higher.", "Band gap (PBEsol): none, so it is a metal. The density of states at the Fermi level, averaged over about 0.1 eV, is 2.72 per eV per atom. Its spin polarisation is 47%, in favour of the majority spin."]}, "run_times": {"this_calculation": ["PBEsol single point, 13 runs (8 atoms): from 9 s (200 k-points, light settings) to 3.7 min (200 k-points, spin-polarised, light settings) on 4 vCPUs, summing to 17 min.", "PBEsol single point, 12 runs (spin-polarised): from 13 s (16 atoms, 96 k-points, light settings) to 3.1 min (16 atoms, 240 k-points) on 16 vCPUs, summing to 11 min.", "PBEsol relaxation (8 atoms, 210 k-points, spin-polarised, 7 steps): 36 s on 16 vCPUs (AMD EPYC).", "PBEsol single point with band energies (8 atoms, 480 k-points, bands at 240 k-points, spin-polarised): 46 s on 16 vCPUs (AMD EPYC).", "Together these used 4.4 vCPU-hours."]}}